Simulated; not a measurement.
{"formula": "Cu2BeGeTe4", "space_group": "I-4", "property": "surface energy and band edges", "of": {"face": "(1 1 2)", "terminations": ["Cu2BeGe, with 3 Te at 0.81 Å beneath it as cut", "Te, with 3 Te at 0.13 Å beneath it as cut"]}, "method": {"name": "r²SCAN+rVV10 on a slab", "program": "dft"}, "notes": ["The cut breaks 3.4 Cu–Te (2.55 Å), 1.7 Be–Te (2.44 Å) and 1.7 Ge–Te (2.63 Å) bonds per nm², for the two new faces together.", "The slab's two sides differ, so its energy and stress are their means, and any pair of numbers is in the order of the terminations.", "The slab is bare and stoichiometric. A learned potential (PET-OMat) chose its cut.", "The values leave out spin–orbit coupling.", "The remaining notes are on the crystal's structure and ground state.", "r²SCAN+rVV10 puts Cu's and Ag's filled d levels too high, so such a compound's gap is typically 0.6 to 1.1 eV too narrow, and can close.", "With spin–orbit coupling a gap in r²SCAN+rVV10 is usually too narrow, so it needn't be nearer the real one than the gap without."], "caution": "Some of these results are doubtful; see the notes after them.", "structure": {"cell": {"a": 5.898, "c": 11.605}, "sites": [["Cu", "2a", 0, 0, 0], ["Cu", "2c", 0, 0.5, 0.25], ["Be", "2b", 0, 0, 0.5], ["Ge", "2d", 0, 0.5, 0.75], ["Te", "8g", 0.2371, 0.2484, 0.3821]], "relaxed_in": "r²SCAN+rVV10", "starting_structure": "a calculated one, made by putting other elements into a structure from the Materials Project or the Crystallography Open Database and relaxing it with the learned potential PET-OMat", "slab": {"atoms": 48, "thickness_A": 20.3, "surface_cell": {"a": 7.15, "b": 8.34, "gamma": 90.0}}}, "values": {"mean_surface_energy_J_per_m2": null, "ionisation_energy_eV": null, "electron_affinity_eV": null}, "ground_state": {"method": "r²SCAN+rVV10", "program": "dft", "energy_above_hull_meV_per_atom": 10, "magnetic_order": "none"}, "notes_on_the_results": {"notes": ["As cut, the slab seems to have an electric field inside, from a polar cut or from charge that passes between its sides, and it wasn't relaxed. Another termination of this face needn't have one. Such a field tilts a slab's levels, and makes its energy depend on its thickness. So its figures are unreliable, and none is given as a value."], "on_the_method": {"known_error": "None applies, since it gives no value."}}, "run_times": {"this_property": ["The learned potential PET-OMat, first guess at the structure, which DFT may not use (8 atoms): 9 s on 4 vCPUs (AMD EPYC).", "The learned potential PET-OMat, screening and relaxations of candidate slabs, 5 runs (at most 128 atoms): from 25 s (1 face) to 5.2 min (14 faces) on 16 vCPUs, summing to 9.0 min.", "r²SCAN+rVV10 single point, 39 runs: from 20 s (16 atoms, 90 k-points) to 6.0 min (64 atoms, 50 k-points, cell with vacuum) on 16 vCPUs (AMD EPYC), summing to 78 min.", "r²SCAN+rVV10 single point, 5 runs (8 atoms): from 18 s (144 k-points) to 29 s (160 k-points) on 4 vCPUs (AMD EPYC), summing to 1.9 min.", "r²SCAN+rVV10 relaxation in a fixed cell, 11 runs (cell with vacuum): from 58 s (24 atoms, 16 k-points, 6 steps) to 5.0 min (64 atoms, 28 k-points, 5 steps) on 16 vCPUs (AMD EPYC), summing to 28 min.", "HSE06 single point with band energies (8 atoms, 75 k-points, bands at 2 k-points): 24 s on 16 vCPUs (AMD EPYC).", "HSE06 single point, 3 runs: from 30 s (8 atoms, 75 k-points) to 35 min (32 atoms, 8 k-points, cell with vacuum) on 16 vCPUs (AMD EPYC), summing to 46 min.", "HSE06 single point, 2 runs (48 atoms, cell with vacuum): 37 min (6 k-points) and 59 min (8 k-points) on 32 vCPUs (AMD EPYC).", "r²SCAN+rVV10 single point with band energies, 2 runs (8 atoms, bands at 1 k-point): 9 s (75 k-points) and 12 s (5×5×5 k-mesh) on 4 vCPUs (AMD EPYC).", "r²SCAN+rVV10 single point with band energies (64 atoms, 15 k-points, bands at 22 k-points, cell with vacuum): 4.1 min on 16 vCPUs (AMD EPYC).", "Together these used 95 vCPU-hours.", "These runs were for 9 cuts of its faces together."]}}